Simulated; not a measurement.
{"formula": "BaLa2Ag2Sn2", "space_group": "R-3m", "property": "relaxed structure and formation energy", "method": {"name": "r²SCAN", "program": "dft", "known_error": "On alloys and other crystals with few anions or none in our tests, it missed measured formation enthalpies by 0.05 eV per atom and volumes by 1.5% on average. Its competing phases and elements may have used any of our builds. Put on one zero, their energies agreed within 0.13 meV per atom in nine of ten, but about one magnetic run in fifty ended in another state."}, "notes": ["A learned potential took the relaxation's first steps, and DFT finished it. No distortion of lower symmetry was looked for, except any that an order of spins or orbitals brings, so the crystal may be unstable against one.", "The values with spin–orbit coupling rest on a further run, with no atom moved. All the others leave it out.", "The hull is built from a list of measured and predicted phases of these elements, in the same method. Most of those were relaxed by a learned potential and then loosely by DFT, which in a few left the potential's cell as it was.", "In our tests the cohesive energies of 22 transition metals missed by 0.4 eV per atom on average, and a compound carries its elements' errors in proportion.", "Our list of phases has no other structure of this formula, so none was compared.", "r²SCAN puts grey tin, the reference for Sn, about 0.1 eV per atom too far below white tin, the metal (against the real difference in Mehl et al., arXiv:2010.07168). So a metal's formation energy can be about 0.1 eV too high for each Sn atom, as our fit to measured intermetallics also finds, with a wide scatter. That changes its energy above the hull only where elemental Sn is a competing phase."], "caution": "Some of these results are doubtful; see the notes after them.", "values": {"formation_energy_eV_per_atom": -0.582, "energy_above_hull_meV_per_atom": 105, "cohesive_energy_eV_per_atom": 3.75, "band_gap_eV": 0.0, "states_at_fermi_level_per_eV_per_atom": 0.1, "unenhanced_sommerfeld_coefficient_mJ_per_K2_per_mol_of_atoms": 0.22, "density_g_per_cm3": 6.85, "volume_Å3_per_atom": 30.05, "magnetic_order": "none", "formation_energy_with_spin_orbit_eV_per_atom": -0.583, "band_gap_with_spin_orbit_eV": 0.0, "states_at_fermi_level_with_spin_orbit_per_eV_per_atom": 0.1, "dimensions_of_bonding": 3, "is_polar": false, "nearest_neighbours_Å": {"Ag–Sn": 2.93, "La–Ag": 3.09, "Ba–Sn": 3.68}, "neighbours": {"Ba": "6 Sn at 3.68 Å, 6 Ag at 4.13 Å and 2 La at 4.17 Å", "La": "3 Ag at 3.09 Å, 3 La at 3.27 Å, 4 Sn (3 at 3.40 and 1 at 3.44 Å) and 1 Ba at 4.17 Å [3 more Ag at 3.98 Å]", "Ag": "3 Sn at 2.93 Å, 3 La at 3.09 Å, 1 Ag at 3.96 Å and 3 Ba at 4.13 Å [3 more La at 3.98 Å]", "Sn": "3 Ag at 2.93 Å, 4 La (3 at 3.40 and 1 at 3.44 Å) and 3 Ba at 3.68 Å"}, "lowest_mixture_of_other_formulas": [{"formula": "LaAgSn", "space_group": "P6_3mc", "share_of_atoms": 0.429, "formation_energy_eV_per_atom": -0.722, "structure_is_by_analogy": true}, {"formula": "La4Sn3", "space_group": "I-43d", "share_of_atoms": 0.25, "formation_energy_eV_per_atom": -0.931, "structure_is_by_analogy": true}, {"formula": "BaAg2", "space_group": "P6/mmm", "share_of_atoms": 0.214, "formation_energy_eV_per_atom": -0.291, "structure_is_from": "the Materials Project"}, {"formula": "Ba2Sn", "space_group": "Pnma", "share_of_atoms": 0.107, "formation_energy_eV_per_atom": -0.769, "structure_is_from": "the Materials Project"}], "energy_above_that_mixture_meV_per_atom": 105}, "structure": {"cell": {"a": 4.946, "c": 29.792}, "sites": [["Ba", "3a", 0, 0, 0], ["La", "6c", 0, 0, 0.14], ["Ag", "6c", 0, 0, 0.4336], ["Sn", "6c", 0, 0, 0.2553]], "relaxed_in": "r²SCAN", "before_relaxation": {"source": "a calculated one from the Alexandria database", "space_group": "R-3m", "cell": {"a": 4.975, "c": 29.689}, "sites": [["Ba", "3a", 0, 0, 0], ["La", "6c", 0, 0, 0.1401], ["Ag", "6c", 0, 0, 0.4344], ["Sn", "6c", 0, 0, 0.2557]]}}, "notes_on_the_results": {"notes": ["The states at the Fermi level are averaged over about 0.1 eV. Its bands overlap so little that this average may be what gives it most of them, so they and the Sommerfeld coefficient are only rough.", "The formation energy is relative to bcc Ba, double hcp La, fcc Ag and grey Sn.", "The BaAg₂ in the mixture lies 7 meV per atom below a measured form, which is in space group Imma (COD 2009180).", "No lower state came from starting with parallel spins.", "It has no gap, as the valence and conduction bands overlap, by at least 0.07 eV.", "With spin–orbit coupling it has no gap, as the valence and conduction bands overlap by at least 0.05 eV. Without it there is none, as they overlap by at least 0.07 eV. The two overlaps come from different k-points, so a change in them needn't all be the coupling's.", "Its bands, in r²SCAN, touch or overlap only slightly, and that functional can close a real gap."]}, "run_times": {"relaxation_and_ground_state": ["The learned potential PET-MAD, first guess at the structure, which DFT may not use (7 atoms): 15 s on 4 vCPUs (Intel Xeon).", "r²SCAN single point, 6 runs (7 atoms): from 9 s (49 k-points, spin-polarised) to 13 s (196 k-points, spin-polarised, light settings) on 4 vCPUs, summing to 67 s.", "r²SCAN relaxation (7 atoms, 100 k-points, 6 steps): 14 s on 4 vCPUs (AMD EPYC).", "r²SCAN single point with band energies, 2 runs (7 atoms, 256 k-points): 10 s (bands at 150 k-points) and 15 s (bands at 440 k-points) on 16 vCPUs.", "r²SCAN single point with band energies, 2 runs (7 atoms, 256 k-points): 12 s (bands at 19 k-points) and 15 s (bands at 17 k-points) on 4 vCPUs.", "r²SCAN single point with density of states (7 atoms, 100 k-points, 800-point k-mesh for the density of states): 18 s on 4 vCPUs (AMD EPYC).", "r²SCAN+SOC single point with density of states (7 atoms, 100 k-points, 800-point k-mesh for the density of states): 48 s on 16 vCPUs (AMD EPYC).", "r²SCAN+SOC single point with band energies (7 atoms, 100 k-points, bands at 10 k-points): 8 s on 16 vCPUs (AMD EPYC).", "Together these used 31 vCPU-minutes."]}}